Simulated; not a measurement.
{"formula": "RbPbCuF6", "space_group": "Imma", "property": "magnetic ground state among collinear orders", "method": {"name": "r²SCAN", "program": "dft", "known_error": "On insulators without a U in our tests, it told rightly whether a magnet has a net moment or is an antiferromagnet in 124 of 135, missed measured ordered moments by 0.4 μB on average, and gave an order to 9 of 22 that really have none. Its competing phases and elements may have used any of our builds. Put on one zero, their energies agreed within 0.13 meV per atom in nine of ten, but about one magnetic run in fifty ended in another state."}, "notes": ["The moments are spins alone, and a site's is that within a sphere whose radius is about 0.4 of its atom's shortest bond.", "A label such as F3 counts that element's sites, in the structure's order.", "The values with spin–orbit coupling rest on a further run, with no atom moved and the spins started along c. All the others leave it out."], "caution": "Some of these results are doubtful; see the notes after them.", "values": {"magnetic_order": "antiferromagnetic", "kind_of_order_is_decided_in_this_method": true, "net_moment_μB_per_formula_unit": 0.0, "site_moments_μB": {"Cu": [1.17, -1.17], "F3": [0.13, -0.13]}, "with_spin_orbit": {"sizes_of_spin_moments_μB": {"Cu": 1.16}}, "without_it_on_the_same_k_points": {"sizes_of_spin_moments_μB": {"Cu": 1.17}}, "list_of_orders": [{"order": "parallel spins", "energy_meV_per_magnetic_atom": 0}, {"order": "spins opposed in none of the Cu–Cu pairs at 3.73 Å and half at 6.40 Å", "energy_meV_per_magnetic_atom": 0.3}, {"order": "spins opposed in none of the Cu–Cu pairs at 3.73 Å and all at 6.40 Å", "energy_meV_per_magnetic_atom": 1.4}, {"order": "the ground state's order (spins opposed in all of the Cu–Cu pairs at 3.73 Å and all at 6.40 Å)", "energy_meV_per_magnetic_atom": 9.5}]}, "structure": {"cell": {"a": 7.374, "b": 8.026, "c": 10.106}, "sites": [["Rb", "4e", 0, 0.25, 0.5918], ["Pb", "4a", 0, 0, 0], ["Cu", "4c", 0.25, 0.25, 0.25], ["F", "4e", 0, 0.25, 0.1997], ["F", "4e", 0, 0.25, 0.871], ["F", "16j", 0.2146, 0.0852, 0.3793]], "relaxed_in": "r²SCAN", "starting_structure": "a calculated one from the Alexandria database"}, "ground_state": {"method": "r²SCAN", "program": "dft", "energy_above_hull_meV_per_atom": 49}, "notes_on_the_results": {"notes": ["By their coarse meshes of k-points, the list's energies can be several meV off.", "Spins are opposed in all of the Cu–Cu pairs at 3.69 Å. The spins form alternating (101) layers, 3.0 Å apart. The pairs that F bridges at over 140° are Cu–F–Cu at 3.69 Å (149°), all opposed.", "This is the lowest state found from ten collinear starts. The list's distances and energies, per Cu, are from rougher runs with fewer k-points, on the structure relaxed from parallel spins. With the two compared states relaxed and with the full k-points, this state lies 27 meV per Cu below parallel spins. The list leaves out further states, from +10.1 up.", "This order ends lower than in the list, after a relaxation that strains the crystal by up to 1.2% and shifts atoms by up to 0.05 Å.", "Without a U, the gap in r²SCAN of a compound with moments on an open d shell can be several times too narrow."]}}